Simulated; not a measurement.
{"formula": "CoNiIr2", "space_group": "C2/m", "property": "relaxed structure and formation energy", "method": {"name": "r²SCAN", "program": "our DFT code", "known_error": "On magnetic metals in our tests, it missed measured formation enthalpies by 0.08 eV per atom and volumes by 2% on average. Its competing phases and elements may have used any of our builds. Put on one zero, their energies agreed within 0.13 meV per atom in nine of ten, but about one magnetic run in fifty ended in another state."}, "notes": ["A learned potential took the relaxation's first steps, and DFT finished it. No distortion of lower symmetry was looked for, except any that an order of spins or orbitals brings, so the crystal may be unstable against one.", "The values with spin–orbit coupling rest on a further run, with no atom moved and the spins started along c. All the others leave it out. In our tests on six compounds, our DFT code and VASP differed by 0.01 eV per atom on average in the coupling's effect on the formation energy.", "The hull is built from a list of measured and predicted phases of these elements, in the same method. Most of those were relaxed by a learned potential and then loosely by DFT, which in a few left the potential's cell as it was.", "In our tests the cohesive energies of 22 transition metals missed by 0.4 eV per atom on average, and a compound carries its elements' errors in proportion.", "The states at the Fermi level are averaged over about 0.1 eV.", "The formation energy is relative to ferromagnetic fcc Co (lower in r²SCAN than its usual form), ferromagnetic fcc Ni and fcc Ir.", "Our list of phases has no other structure of this formula, so none was compared.", "r²SCAN puts the magnetic metals Cr, Fe and Co too low in energy beside many of their compounds, so one that has been made can seem unstable, most of all where that element is among its competing phases. In our tests, the formation energies of CoSb, Co₂P, Zr₂Co, HfCo₂, FeGe, FeSi and Cr₃Si lay about 0.1 to 0.2 eV per atom above measured ones, but those of Pt's alloys with Cr or Fe (CrPt₃, FePt, FePt₃ and Fe₃Pt) lay about as far below.", "r²SCAN can give a metal moments that are too large, or that the real one lacks, and can choose the wrong order."], "values": {"formation_energy_eV_per_atom": 0.024, "energy_above_hull_meV_per_atom": 38, "cohesive_energy_eV_per_atom": 5.88, "band_gap_eV": 0.0, "states_at_fermi_level_per_eV_per_atom": 0.98, "unenhanced_sommerfeld_coefficient_mJ_per_K2_per_mol_of_atoms": 2.31, "density_g_per_cm3": 16.28, "volume_Å3_per_atom": 12.8, "magnetic_order": "ferromagnetic", "kind_of_order_is_decided_in_this_method": true, "net_moment_μB_per_formula_unit": 3.73, "formation_energy_with_spin_orbit_eV_per_atom": 0.012, "band_gap_with_spin_orbit_eV": 0.0, "states_at_fermi_level_with_spin_orbit_per_eV_per_atom": 1.01, "dimensions_of_bonding": 3, "is_polar": false, "nearest_neighbours_Å": {"Ni–Ir": 2.58, "Co–Ir": 2.59}, "neighbours": {"Co": "6 Ir (4 at 2.59 and 2 at 2.61 Å), 2 Co at 2.65 Å and 4 Ni at 2.66 Å [cuboctahedron]", "Ni": "6 Ir (2 at 2.58 and 4 at 2.61 Å), 2 Ni at 2.65 Å and 4 Co at 2.66 Å [cuboctahedron]", "Ir": "3 Ni (1 at 2.58 and 2 at 2.61 Å), 3 Co (2 at 2.59 and 1 at 2.61 Å) and 6 Ir (4 at 2.65 and 2 at 2.67 Å) [cuboctahedron]"}, "lowest_mixture_of_other_formulas": [{"formula": "Co3Ni", "space_group": "P6_3/mmc", "share_of_atoms": 0.333, "formation_energy_eV_per_atom": -0.021, "structure_is_from": "the Materials Project"}, {"formula": "NiIr", "space_group": "I4_1/amd", "share_of_atoms": 0.333, "formation_energy_eV_per_atom": -0.021, "structure_is_from": "Alexandria"}, {"formula": "Ir", "share_of_atoms": 0.333}], "energy_above_that_mixture_meV_per_atom": 38}, "structure": {"cell": {"a": 8.524, "b": 2.648, "c": 4.611, "beta": 100.16}, "sites": [["Co", "2a", 0, 0, 0], ["Ni", "2d", 0, 0.5, 0.5], ["Ir", "4i", 0.2513, 0, 0.7493]], "relaxed_in": "r²SCAN", "before_relaxation": {"source": "a calculated one from the Alexandria database", "space_group": "C2/m", "cell": {"a": 8.572, "b": 2.67, "c": 4.625, "beta": 100.34}, "sites": [["Co", "2a", 0, 0, 0], ["Ni", "2d", 0, 0.5, 0.5], ["Ir", "4i", 0.2521, 0, 0.7509]]}}, "run_times": {"relaxation_and_ground_state": ["The learned potential PET-OMat, first guess at the structure, which DFT may not use (4 atoms): 13 s on 4 vCPUs (Intel Xeon).", "Our DFT code, r²SCAN single point, 10 runs: from 7 s (4 atoms, 192 k-points, spin-polarised) to 61 s (8 atoms, 324 k-points, spin-polarised, light settings) on 4 vCPUs (Intel Xeon), summing to 4.3 min.", "Our DFT code, r²SCAN single point, 5 runs (spin-polarised): from 7 s (8 atoms, 320 k-points, light settings) to 64 s (16 atoms, 1,188 k-points) on 16 vCPUs (AMD EPYC), summing to 2.1 min.", "Our DFT code, r²SCAN relaxation, 8 runs (spin-polarised): from 8 s (4 atoms, 784 k-points, 5 steps) to 3.4 min (16 atoms, 1,188 k-points, 4 steps) on 16 vCPUs, summing to 7.3 min.", "Our DFT code, r²SCAN single point (8 atoms, 320 k-points, spin-polarised, light settings): 57 s on 16 vCPUs (Intel Xeon).", "Our DFT code, r²SCAN single point with band energies, 2 runs (4 atoms, 4,752 k-points, spin-polarised): 17 s (bands at 529 k-points) and 29 s (bands at 530 k-points) on 16 vCPUs (AMD EPYC).", "Our DFT code, r²SCAN single point with density of states (4 atoms, 3,430 k-points, spin-polarised): 16 s on 16 vCPUs (AMD EPYC).", "Our DFT code, r²SCAN+SOC single point with density of states (4 atoms, 3,430 k-points): 2.1 min on 16 vCPUs (Intel Xeon).", "Together these used 3.9 vCPU-hours."]}}